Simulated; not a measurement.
{"material": "I4/mcm Mo₅Si₃(101) on P6₃/m Nb₃Se₄(10-10)", "family": "joints between two conductors", "design": {"substrate": "Nb3Se4", "film": "Mo5Si3", "fit": 1}, "method": "One abrupt interface between two stoichiometric slabs in vacuum, at 0 K, with the film strained to the substrate. Indices are on the axes of each space group's standard setting. Each crystal was relaxed beforehand in r²SCAN+rVV10 in VASP. The learned potential PET-MAD ranked its faces and endings, and with D3 chose the arrangement, and but for magnetic metals and some other magnets set the film's thinning and inner displacements and each slab's far face, which DFT holds as they are. r²SCAN+rVV10 in our DFT code (PAW, 480 eV, dipole correction) relaxed up to 6 Å on each side of the interface, and the same atoms of each slab alone, for up to three pairs of endings. The values are those of the pair with the highest work of separation less the cost of its two cuts, which is the potential's less what the bare slabs gain in DFT.", "check_against_measurements": {"summary": "The works were compared with published values for 30 pairs. The 6 pairs of solid elements, whose values rest on estimated surface energies, were 0.27 J/m² off (root mean square), but the 24 of a metal on a carbide, nitride or boride, mostly measured as liquid drops and then raised by 28% (the median by which the solid metals' calculated surface energies exceed their liquids' measured surface tensions), were 1.3 J/m² too high on average, and their differences hardly beat predicting none (1.15 against 1.26 J/m²). The work functions of 41 faces, nearly all of elements, were 0.31 eV off, and 0.11 eV too low on average. Works between other compounds, and the distance, are unchecked. About a fifth of the library was added after this comparison: most of its magnets, ordered alloys and semimetals, every crystal of over 24 atoms, and those with Pr, Nd or a noble gas.", "properties": {"work of separation": {"bar": "missed, with an error in a change of 1.18 J/m², against a bar of 0.45 and 1.44 for predicting no change", "least_change_taken_as_resolved": "1.45 J/m²"}, "contact potential": {"bar": "missed, with an error in a change of 0.41 eV, against a bar of 0.30 and 0.82 for predicting no change", "least_change_taken_as_resolved": "0.45 eV"}}}, "warnings": ["Nothing tests how far the two crystals would react in time, or whether this interface could be grown. Other faces, endings or oxygen contents can give very different values."], "substrate": {"formula": "Nb3Se4", "space_group": "P6_3/m", "lattice_lengths_A": [10.063, 10.063, 3.47], "face": "(10-10)", "cells_in_the_ending": 1, "outer_planes_before_relaxing": "Nb, Se at 0.4 Å, Se at 1.5 Å, Nb at 1.9 Å", "on_the_relaxed_bare_face": "each element's outermost atom lies at a depth of 0.0 Å for Nb and 0.1 Å for Se", "bare_work_function_eV": 3.64}, "film": {"formula": "Mo5Si3", "space_group": "I4/mcm", "lattice_lengths_A": [9.634, 9.634, 4.892], "face": "(101)", "cells_in_the_ending": 1, "outer_planes_before_relaxing": "Mo, Mo at 0.7 Å, MoSi at 1.2 Å, Mo₂Si at 1.5 Å", "on_the_relaxed_bare_face": "each element's outermost atom lies at a depth of 0.0 Å for Mo and 0.6 Å for Si", "note": "The lattice lengths are the unstrained crystal's, and the bare levels the strained film's.", "bare_work_function_eV": 4.24}, "fit": "2 cells of Mo₅Si₃(101) on 3 of Nb₃Se₄(10-10), with [010] along [1-210], in 104.7 Å² and 180 atoms; the film is strained by +4.5% and −3.7% in the plane and +0.2% along its normal", "values": {"work_of_separation_J_per_m2": 2.23, "shortest_distance_across_A": 2.46, "contact_potential_eV": 0.61}, "standard_errors": {"contact_potential_eV": 0.13, "shortest_distance_across_A": 0.01}, "definitions": {"work_of_separation_J_per_m2": "The energy to part the interface into two relaxed slabs, with the film still strained.", "shortest_distance_across_A": "The shortest distance between an atom of the substrate and one of the film.", "contact_potential_eV": "The film's work function less the substrate's, on the bare faces that join.", "standard_errors": "Rough allowances for tied endings, a field in a slab, charge in r²SCAN's bands or a semimetal's gap on the k-mesh. They aren't statistical, and leave out the method's own error."}, "search": ["the learned potential PET-MAD, with D3's dispersion, relaxed 96 placings of 6 pairs of endings, and has a work of separation of 2.47 J/m² for this one", "Nb₃Se₄ ends, before relaxing and in one cell of its face, in Nb, Se at 0.4 Å, Se at 1.5 Å, Nb at 1.9 Å", "Mo₅Si₃ ends, before relaxing and in one cell of its face, in Mo, Mo at 0.7 Å, MoSi at 1.2 Å, Mo₂Si at 1.5 Å"], "other_endings": ["in the same DFT with Mo₅Si₃ ending in MoSi, Mo₂Si at 0.4 Å, Si at 0.7 Å, Mo at 1.1 Å, which ranks 0.01 J/m² behind: contact potential +0.86 eV and work of separation 2.22 J/m², with a bare work function of 4.50 eV for Mo₅Si₃ and Mo–Se nearest across (its joined cell's furthest atom, of Nb, moved 0.60 Å)", "in the same DFT with Mo₅Si₃ ending in Mo, MoSi at 0.5 Å, Mo₂Si at 0.8 Å, Si at 1.1 Å, which ranks 0.14 J/m² behind: contact potential +0.82 eV and work of separation 1.99 J/m², with a bare work function of 4.45 eV for Mo₅Si₃ and Mo–Se nearest across (its joined cell's furthest atom, of Mo, moved 0.52 Å)", "another pair of endings ties with the first, in this ranking or in the potential's alone, so its values could have come first"], "bonding": "shortest distance across 2.46 Å (Si–Nb, the film's atom first); contacts within 1.17 times their covalent radii and 0.7 Å of both atoms' shortest: Si–Nb 2.9 per nm² at 2.46–2.71 Å, Mo–Se 6.7 per nm² at 2.48–2.81 Å, Mo–Nb 10.5 per nm² at 2.68–3.27 Å", "structure": {"cell_A": [[0.0, 10.063, 0.0], [-10.409, 0.0, 0.0], [0.0, 0.0, 43.2]], "symbols": "Se Se Se Nb Nb Nb Nb Se Se Se Nb Se Se Nb Se Se Se Nb Nb Nb Nb Se Se Se Nb Se Se Nb Se Se Se Nb Nb Nb Nb Se Se Se Nb Se Se Nb Se Se Se Nb Nb Nb Nb Se Se Se Nb Se Se Nb Se Se Se Nb Nb Nb Nb Se Se Se Nb Se Se Nb Se Se Se Nb Nb Nb Nb Se Se Se Nb Se Se Nb Si Mo Mo Si Mo Si Mo Mo Si Mo Mo Si Mo Si Mo Mo Si Mo Mo Si Mo Si Mo Mo Si Mo Mo Si Mo Si Mo Mo Si Mo Mo Si Mo Si Mo Mo Si Mo Mo Si Mo Si Mo Mo Si Mo Mo Si Mo Si Mo Mo Si Mo Mo Si Mo Si Mo Mo Si Mo Mo Si Mo Si Mo Mo Si Mo Mo Si Mo Si Mo Mo Si Mo Mo Si Mo Si Mo Mo Si Mo Mo Si Mo Si Mo Mo", "substrate_atoms": 84, "positions_from_the_learned_potential_A": [[-6.07, 1.86, 7.04], [-4.33, 4.97, 7.36], [-4.33, 8.7, 7.56], [-6.07, 6.86, 8.12], [-4.34, 1.25, 8.83], [-6.07, 3.58, 8.97], [-4.34, 7.92, 10.09], [-6.07, 6.02, 10.5], [-6.07, 9.98, 10.41], [-4.34, 2.94, 10.79], [-4.34, 0.67, 12.39], [-4.34, 8.15, 12.79], [-6.07, 1.92, 13.84], [-6.07, 9.4, 14.24], [-6.07, 7.04, 15.75], [-4.34, 0.0, 16.22], [-4.34, 3.93, 16.27], [-6.07, 2.05, 16.63], [-4.34, 6.41, 17.56], [-6.07, 8.67, 17.77], [-4.31, 2.96, 18.7], [-6.08, 1.1, 19.05], [-6.09, 5.0, 19.1], [-4.31, 8.06, 19.57], [-4.3, 5.65, 20.96], [-4.34, 2.94, 21.47], [-5.94, 7.21, 22.17], [-6.08, 4.37, 22.73], [-2.6, 1.86, 7.04], [-0.86, 4.97, 7.36], [-0.86, 8.7, 7.56], [-2.6, 6.86, 8.12], [-0.87, 1.25, 8.83], [-2.6, 3.58, 8.97], [-0.87, 7.92, 10.09], [-2.6, 6.02, 10.5], [-2.6, 9.98, 10.41], [-0.87, 2.94, 10.79], [-0.87, 0.67, 12.39], [-0.87, 8.15, 12.79], [-2.6, 1.92, 13.84], [-2.6, 9.4, 14.24], [-2.6, 7.04, 15.75], [-0.87, 0.0, 16.22], [-0.87, 3.93, 16.27], [-2.6, 2.05, 16.63], [-0.87, 6.41, 17.56], [-2.58, 8.67, 17.77], [-0.87, 2.96, 18.71], [-2.59, 1.08, 19.06], [-2.54, 5.01, 19.14], [-0.88, 8.02, 19.6], [-0.92, 5.75, 21.25], [-0.93, 3.16, 21.86], [-2.64, 7.16, 22.61], [-2.99, 4.54, 23.01], [-9.54, 1.86, 7.04], [-7.8, 4.97, 7.36], [-7.8, 8.7, 7.56], [-9.54, 6.86, 8.12], [-7.81, 1.25, 8.83], [-9.54, 3.58, 8.97], [-7.81, 7.92, 10.09], [-9.54, 6.02, 10.5], [-9.54, 9.98, 10.41], [-7.81, 2.94, 10.79], [-7.81, 0.67, 12.39], [-7.81, 8.15, 12.79], [-9.54, 1.92, 13.84], [-9.54, 9.4, 14.24], [-9.54, 7.04, 15.75], [-7.81, 0.0, 16.22], [-7.81, 3.93, 16.27], [-9.54, 2.05, 16.63], [-7.81, 6.41, 17.56], [-9.57, 8.67, 17.77], [-7.84, 2.97, 18.69], [-9.56, 1.09, 19.07], [-9.59, 5.03, 19.18], [-7.83, 8.08, 19.56], [-7.8, 5.78, 21.02], [-7.86, 3.08, 21.42], [-9.64, 7.28, 22.6], [-9.28, 4.54, 22.99], [-9.17, 7.16, 36.16], [-4.55, 9.67, 35.8], [-7.37, 8.84, 35.9], [-2.18, 8.83, 35.98], [-10.12, 9.5, 35.61], [-0.12, 2.07, 35.55], [-0.96, 6.7, 35.06], [-2.24, 1.04, 34.58], [-3.03, 5.56, 34.2], [-3.52, 8.12, 33.82], [-6.36, 8.83, 33.76], [-1.16, 8.9, 33.72], [-9.13, 8.1, 33.6], [-4.38, 0.52, 33.37], [-10.35, 1.07, 33.0], [-1.21, 6.62, 32.34], [-1.99, 2.14, 31.93], [-2.47, 9.68, 31.68], [-5.28, 8.88, 31.56], [-0.08, 8.88, 31.56], [-8.08, 9.67, 31.47], [-3.33, 7.2, 31.19], [-9.34, 6.62, 30.81], [-0.18, 1.08, 30.16], [-0.98, 5.53, 29.78], [-1.42, 8.09, 29.5], [-4.23, 8.89, 29.39], [-9.43, 8.89, 29.39], [-1.83, 3.05, 29.29], [-2.3, 0.48, 29.03], [-3.08, 6.13, 28.64], [-9.57, 6.63, 28.01], [-10.34, 2.16, 27.6], [-0.37, 9.66, 27.32], [-3.17, 8.94, 27.1], [-8.35, 8.91, 27.2], [-0.77, 4.66, 27.17], [-1.26, 7.26, 26.82], [-2.08, 1.54, 26.46], [-3.25, 6.1, 25.87], [-4.04, 0.43, 25.11], [-9.71, 8.11, 25.26], [-2.13, 8.83, 24.8], [-7.36, 9.06, 24.86], [-5.06, 8.12, 25.06], [-0.26, 0.42, 24.71], [-1.02, 6.13, 24.35], [-2.21, 1.78, 23.87], [-3.96, 2.13, 36.16], [-9.76, 4.64, 35.8], [-2.17, 3.81, 35.9], [-7.39, 3.8, 35.98], [-4.92, 4.46, 35.61], [-5.33, 7.11, 35.55], [-6.17, 1.67, 35.06], [-7.44, 6.08, 34.58], [-8.23, 0.53, 34.2], [-8.73, 3.09, 33.82], [-1.16, 3.8, 33.76], [-6.36, 3.87, 33.72], [-3.93, 3.07, 33.6], [-9.58, 5.55, 33.37], [-5.15, 6.1, 33.0], [-6.42, 1.59, 32.34], [-7.2, 7.17, 31.93], [-7.68, 4.65, 31.68], [-0.08, 3.85, 31.56], [-5.28, 3.85, 31.56], [-2.88, 4.63, 31.47], [-8.54, 2.17, 31.19], [-4.13, 1.59, 30.81], [-5.38, 6.11, 30.16], [-6.18, 0.5, 29.78], [-6.62, 3.05, 29.5], [-9.43, 3.85, 29.39], [-4.22, 3.86, 29.39], [-7.03, 8.1, 29.28], [-7.52, 5.53, 29.06], [-8.29, 1.08, 28.64], [-4.33, 1.59, 28.03], [-5.09, 7.22, 27.58], [-5.58, 4.62, 27.38], [-8.37, 3.81, 27.22], [-3.18, 3.83, 27.25], [-5.96, 9.67, 27.06], [-6.43, 2.16, 26.88], [-7.27, 6.62, 26.59], [-8.49, 1.1, 25.83], [-9.31, 5.48, 25.53], [-4.48, 3.02, 25.2], [-7.33, 3.83, 24.98], [-2.04, 3.9, 25.16], [-10.17, 2.97, 25.02], [-5.43, 5.54, 24.96], [-6.26, 1.36, 24.39], [-7.53, 6.62, 23.99]], "relaxed_positions_A": [[-6.07, 1.86, 7.04], [-4.33, 4.97, 7.36], [-4.33, 8.7, 7.56], [-6.07, 6.86, 8.12], [-4.34, 1.25, 8.83], [-6.07, 3.58, 8.97], [-4.34, 7.92, 10.09], [-6.07, 6.02, 10.5], [-6.07, 9.98, 10.41], [-4.34, 2.94, 10.79], [-4.34, 0.67, 12.39], [-4.34, 8.15, 12.79], [-6.07, 1.92, 13.84], [-6.07, 9.4, 14.24], [-6.07, 7.04, 15.75], [-4.34, 0.0, 16.22], [-4.34, 3.93, 16.27], [-6.07, 2.05, 16.63], [-4.34, 6.41, 17.56], [-6.07, 8.68, 17.79], [-4.32, 2.98, 18.7], [-6.07, 1.12, 19.08], [-6.08, 5.02, 19.12], [-4.3, 8.07, 19.57], [-4.26, 5.69, 20.99], [-4.32, 3.03, 21.45], [-5.97, 7.15, 22.18], [-6.06, 4.39, 22.75], [-2.6, 1.86, 7.04], [-0.86, 4.97, 7.36], [-0.86, 8.7, 7.56], [-2.6, 6.86, 8.12], [-0.87, 1.25, 8.83], [-2.6, 3.58, 8.97], [-0.87, 7.92, 10.09], [-2.6, 6.02, 10.5], [-2.6, 9.98, 10.41], [-0.87, 2.94, 10.79], [-0.87, 0.67, 12.39], [-0.87, 8.15, 12.79], [-2.6, 1.92, 13.84], [-2.6, 9.4, 14.24], [-2.6, 7.04, 15.75], [-0.87, 0.0, 16.22], [-0.87, 3.93, 16.27], [-2.6, 2.05, 16.63], [-0.87, 6.41, 17.56], [-2.57, 8.68, 17.78], [-0.86, 2.95, 18.69], [-2.6, 1.1, 19.08], [-2.52, 5.01, 19.15], [-0.87, 8.03, 19.61], [-0.89, 5.73, 21.29], [-0.91, 3.13, 21.94], [-2.63, 7.17, 22.66], [-2.95, 4.53, 23.04], [-9.54, 1.86, 7.04], [-7.8, 4.97, 7.36], [-7.8, 8.7, 7.56], [-9.54, 6.86, 8.12], [-7.81, 1.25, 8.83], [-9.54, 3.58, 8.97], [-7.81, 7.92, 10.09], [-9.54, 6.02, 10.5], [-9.54, 9.98, 10.41], [-7.81, 2.94, 10.79], [-7.81, 0.67, 12.39], [-7.81, 8.15, 12.79], [-9.54, 1.92, 13.84], [-9.54, 9.4, 14.24], [-9.54, 7.04, 15.75], [-7.81, 0.0, 16.22], [-7.81, 3.93, 16.27], [-9.54, 2.05, 16.63], [-7.81, 6.41, 17.56], [-9.57, 8.68, 17.78], [-7.83, 2.99, 18.7], [-9.55, 1.1, 19.09], [-9.61, 5.03, 19.18], [-7.83, 8.09, 19.57], [-7.86, 5.78, 21.03], [-7.85, 3.13, 21.44], [-9.6, 7.25, 22.64], [-9.3, 4.53, 23.05], [-9.18, 7.16, 36.26], [-4.57, 9.67, 35.89], [-7.39, 8.84, 35.99], [-2.2, 8.83, 36.08], [-10.14, 9.49, 35.7], [-0.14, 2.07, 35.65], [-0.98, 6.7, 35.15], [-2.26, 1.04, 34.68], [-3.05, 5.56, 34.29], [-3.54, 8.12, 33.92], [-6.38, 8.83, 33.86], [-1.18, 8.9, 33.81], [-9.15, 8.1, 33.7], [-4.39, 0.52, 33.47], [-10.37, 1.07, 33.1], [-1.23, 6.62, 32.44], [-2.01, 2.14, 32.02], [-2.49, 9.68, 31.78], [-5.3, 8.88, 31.66], [-0.1, 8.88, 31.65], [-8.1, 9.66, 31.57], [-3.35, 7.2, 31.29], [-9.36, 6.62, 30.91], [-0.2, 1.08, 30.26], [-0.99, 5.53, 29.87], [-1.44, 8.08, 29.6], [-4.25, 8.88, 29.49], [-9.45, 8.89, 29.49], [-1.85, 3.03, 29.4], [-2.33, 0.47, 29.11], [-3.09, 6.12, 28.73], [-9.6, 6.64, 28.1], [-10.32, 2.17, 27.69], [-0.37, 9.67, 27.43], [-3.17, 8.91, 27.17], [-8.37, 8.89, 27.29], [-0.79, 4.66, 27.27], [-1.26, 7.26, 26.88], [-2.07, 1.52, 26.57], [-3.27, 6.1, 25.96], [-4.03, 0.45, 25.23], [-9.71, 8.05, 25.32], [-2.12, 8.81, 24.89], [-7.36, 9.07, 24.96], [-5.06, 8.11, 25.18], [-0.25, 0.38, 24.8], [-1.01, 6.15, 24.44], [-2.16, 1.8, 23.99], [-3.98, 2.12, 36.26], [-9.77, 4.63, 35.89], [-2.19, 3.81, 35.99], [-7.4, 3.8, 36.08], [-4.94, 4.46, 35.7], [-5.35, 7.11, 35.65], [-6.19, 1.67, 35.15], [-7.46, 6.07, 34.68], [-8.25, 0.53, 34.29], [-8.74, 3.09, 33.92], [-1.18, 3.8, 33.86], [-6.38, 3.87, 33.81], [-3.95, 3.06, 33.7], [-9.6, 5.55, 33.47], [-5.16, 6.1, 33.1], [-6.44, 1.59, 32.44], [-7.21, 7.17, 32.02], [-7.69, 4.64, 31.78], [-0.09, 3.85, 31.66], [-5.3, 3.85, 31.65], [-2.9, 4.63, 31.57], [-8.55, 2.17, 31.29], [-4.15, 1.59, 30.91], [-5.4, 6.11, 30.26], [-6.2, 0.5, 29.87], [-6.64, 3.05, 29.6], [-9.45, 3.85, 29.49], [-4.24, 3.85, 29.49], [-7.06, 8.09, 29.37], [-7.55, 5.52, 29.14], [-8.29, 1.08, 28.74], [-4.36, 1.58, 28.09], [-5.09, 7.23, 27.67], [-5.59, 4.64, 27.46], [-8.37, 3.83, 27.29], [-3.19, 3.84, 27.35], [-5.99, 9.68, 27.18], [-6.46, 2.19, 26.96], [-7.27, 6.6, 26.66], [-8.51, 1.1, 25.92], [-9.3, 5.46, 25.6], [-4.5, 3.04, 25.29], [-7.36, 3.81, 25.01], [-2.06, 3.92, 25.26], [-10.21, 2.94, 25.13], [-5.42, 5.52, 25.0], [-6.26, 1.37, 24.51], [-7.49, 6.64, 24.07]], "largest_force_eV_per_A": 0.051}, "run_times": ["structure search with the learned potential PET-MAD and D3 (180 atoms): 659 s on 16 vCPUs (AMD EPYC).", "r²SCAN+rVV10 relaxation of a slab in our DFT code, 7 runs (84 to 180 atoms): 105 to 1,165 s each on 16 vCPUs (Intel Xeon).", "r²SCAN+rVV10 single point of a slab in our DFT code, 3 runs (180 atoms): 274 to 668 s each on 60 vCPUs (AMD EPYC, Intel Xeon).", "r²SCAN+rVV10 single point of a slab in our DFT code, 4 runs (84 to 96 atoms): 108 to 194 s each on 16 vCPUs (Intel Xeon)."]}